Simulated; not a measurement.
{"series": "Core levels after adsorption of aniline on α-cristobalite SiO₂(101)", "what_changes": "how the surface is ended", "about": "These values are gathered from the members' own records, and the series may have further members that aren't given here. A pair of members is compared in the methods that have both. The methods disagree on it if two put it in opposite orders, each by more than any stated margin, and it's otherwise too close to tell if one is within that margin. Signs are counted likewise. A percentage is null where the mean size is within the margin. Agreement between methods doesn't show that they're right.", "quantities": [{"quantity": "N 1s binding energy from the clean face's vacuum level, in eV", "methods_and_checks": ["Plane-wave PAW DFT in VASP 6.6.1, as the difference of total energies with and without a core hole, corrected on a surface for the hole's periodic images. Each functional takes the same structure, which r²SCAN+rVV10 in our DFT code relaxed, mostly from a learned potential's proposal. Each element's binding energies are tied to one measured line, so the functionals' agreement on their size shows little, and it's their changes between members that test them. The runs have a frozen core, and on our test molecules r²SCAN's 2p shifts of Al, Si, P and S were on average 6 to 7% larger than all-electron PySCF's, by up to 0.6 eV, and some metals' were off by as large a share or more. A small shift whose initial- and final-state parts nearly cancel can be off by a larger one. A member with unlike atoms of an element gives the sort that its note names. Unless the quantity names an element, that atom can be of another element from one member to the next, as the one that binds comes first. Outside metals each face has its own zero, its vacuum level, so a change of binding energy between faces includes that of their potentials, and spectra wouldn't show it as it stands. Members can differ in their site and coverage, and their own records have the known errors."], "members": [{"member": "α-cristobalite SiO₂(101) with 4.9 single silanols per nm²", "note": "1s of N in aniline (which has no bond to the surface), bonded to 2 H and C; its sort is unchecked against measurements", "r²SCAN": 405.3, "HSE06": 405.3, "PBEsol": 405.3}, {"member": "α-cristobalite SiO₂(101) with 2.4 OSiMe₃ and 2.4 OH per nm²", "note": "1s of N in aniline (which has no bond to the surface), bonded to 2 H and C; its sort is unchecked against measurements", "r²SCAN": 403.94, "HSE06": 403.94, "PBEsol": 403.92}], "agreement": {"margin": 0.1, "all methods": {"on_each_member's_sign": {"agree": 2, "disagree": 0}, "on_each_pair's_order": {"agree": 1, "disagree": 0}}, "HSE06 against r²SCAN": {"on_each_member's_sign": {"agree": 2, "disagree": 0}, "on_each_pair's_order": {"agree": 1, "disagree": 0}, "mean_difference": 0.0, "mean_absolute_difference_as_percent_of_the_mean_size": 0.0, "mean_absolute_difference_in_changes_between_members_as_percent_of_their_mean_size": 0.0}, "PBEsol against r²SCAN": {"on_each_member's_sign": {"agree": 2, "disagree": 0}, "on_each_pair's_order": {"agree": 1, "disagree": 0}, "mean_difference": -0.01, "mean_absolute_difference_as_percent_of_the_mean_size": 0.0, "mean_absolute_difference_in_changes_between_members_as_percent_of_their_mean_size": 1.5}}}, {"quantity": "shift from free aniline's N bonded to 2 H and C, in eV", "methods_and_checks": ["Plane-wave PAW DFT in VASP 6.6.1, as the difference of total energies with and without a core hole, corrected on a surface for the hole's periodic images. Each functional takes the same structure, which r²SCAN+rVV10 in our DFT code relaxed, mostly from a learned potential's proposal. Each element's binding energies are tied to one measured line, so the functionals' agreement on their size shows little, and it's their changes between members that test them. The runs have a frozen core, and on our test molecules r²SCAN's 2p shifts of Al, Si, P and S were on average 6 to 7% larger than all-electron PySCF's, by up to 0.6 eV, and some metals' were off by as large a share or more. A small shift whose initial- and final-state parts nearly cancel can be off by a larger one. A member with unlike atoms of an element gives the sort that its note names. Unless the quantity names an element, that atom can be of another element from one member to the next, as the one that binds comes first. Outside metals each face has its own zero, its vacuum level, so a change of binding energy between faces includes that of their potentials, and spectra wouldn't show it as it stands. Members can differ in their site and coverage, and their own records have the known errors."], "members": [{"member": "α-cristobalite SiO₂(101) with 4.9 single silanols per nm²", "note": "1s of N in aniline (which has no bond to the surface), bonded to 2 H and C; counted from free aniline's N bonded to 2 H and C; its sort is unchecked against measurements", "r²SCAN": 0.01, "HSE06": 0.02, "PBEsol": -0.01}, {"member": "α-cristobalite SiO₂(101) with 2.4 OSiMe₃ and 2.4 OH per nm²", "note": "1s of N in aniline (which has no bond to the surface), bonded to 2 H and C; counted from free aniline's N bonded to 2 H and C; its sort is unchecked against measurements", "r²SCAN": -1.35, "HSE06": -1.33, "PBEsol": -1.39}], "agreement": {"margin": 0.1, "all methods": {"on_each_member's_sign": {"agree": 1, "disagree": 0, "too_close_to_tell": 1}, "on_each_pair's_order": {"agree": 1, "disagree": 0}}, "HSE06 against r²SCAN": {"on_each_member's_sign": {"agree": 1, "disagree": 0, "too_close_to_tell": 1}, "on_each_pair's_order": {"agree": 1, "disagree": 0}, "mean_difference": 0.015, "mean_absolute_difference_as_percent_of_the_mean_size": 2.2, "mean_absolute_difference_in_changes_between_members_as_percent_of_their_mean_size": 0.7}, "PBEsol against r²SCAN": {"on_each_member's_sign": {"agree": 1, "disagree": 0, "too_close_to_tell": 1}, "on_each_pair's_order": {"agree": 1, "disagree": 0}, "mean_difference": -0.03, "mean_absolute_difference_as_percent_of_the_mean_size": 4.4, "mean_absolute_difference_in_changes_between_members_as_percent_of_their_mean_size": 1.5}}}, {"quantity": "C 1s binding energy from the clean face's vacuum level, in eV", "methods_and_checks": ["Plane-wave PAW DFT in VASP 6.6.1, as the difference of total energies with and without a core hole, corrected on a surface for the hole's periodic images. Each functional takes the same structure, which r²SCAN+rVV10 in our DFT code relaxed, mostly from a learned potential's proposal. Each element's binding energies are tied to one measured line, so the functionals' agreement on their size shows little, and it's their changes between members that test them. The runs have a frozen core, and on our test molecules r²SCAN's 2p shifts of Al, Si, P and S were on average 6 to 7% larger than all-electron PySCF's, by up to 0.6 eV, and some metals' were off by as large a share or more. A small shift whose initial- and final-state parts nearly cancel can be off by a larger one. A member with unlike atoms of an element gives the sort that its note names. Unless the quantity names an element, that atom can be of another element from one member to the next, as the one that binds comes first. Outside metals each face has its own zero, its vacuum level, so a change of binding energy between faces includes that of their potentials, and spectra wouldn't show it as it stands. Members can differ in their site and coverage, and their own records have the known errors."], "members": [{"member": "α-cristobalite SiO₂(101) with 4.9 single silanols per nm²", "note": "1s of C in aniline (which has no bond to the surface), bonded to 2 C and N; its sort is unchecked against measurements", "r²SCAN": 291.54, "HSE06": 291.61, "PBEsol": 291.57}, {"member": "α-cristobalite SiO₂(101) with 2.4 OSiMe₃ and 2.4 OH per nm²", "note": "1s of C in aniline (which has no bond to the surface), bonded to 2 C and N; its sort is unchecked against measurements", "r²SCAN": 290.38, "HSE06": 290.44, "PBEsol": 290.41}], "agreement": {"margin": 0.1, "all methods": {"on_each_member's_sign": {"agree": 2, "disagree": 0}, "on_each_pair's_order": {"agree": 1, "disagree": 0}}, "HSE06 against r²SCAN": {"on_each_member's_sign": {"agree": 2, "disagree": 0}, "on_each_pair's_order": {"agree": 1, "disagree": 0}, "mean_difference": 0.065, "mean_absolute_difference_as_percent_of_the_mean_size": 0.0, "mean_absolute_difference_in_changes_between_members_as_percent_of_their_mean_size": 0.9}, "PBEsol against r²SCAN": {"on_each_member's_sign": {"agree": 2, "disagree": 0}, "on_each_pair's_order": {"agree": 1, "disagree": 0}, "mean_difference": 0.03, "mean_absolute_difference_as_percent_of_the_mean_size": 0.0, "mean_absolute_difference_in_changes_between_members_as_percent_of_their_mean_size": 0.0}}}, {"quantity": "shift from free aniline's C bonded to N and 2 C, in eV", "methods_and_checks": ["Plane-wave PAW DFT in VASP 6.6.1, as the difference of total energies with and without a core hole, corrected on a surface for the hole's periodic images. Each functional takes the same structure, which r²SCAN+rVV10 in our DFT code relaxed, mostly from a learned potential's proposal. Each element's binding energies are tied to one measured line, so the functionals' agreement on their size shows little, and it's their changes between members that test them. The runs have a frozen core, and on our test molecules r²SCAN's 2p shifts of Al, Si, P and S were on average 6 to 7% larger than all-electron PySCF's, by up to 0.6 eV, and some metals' were off by as large a share or more. A small shift whose initial- and final-state parts nearly cancel can be off by a larger one. A member with unlike atoms of an element gives the sort that its note names. Unless the quantity names an element, that atom can be of another element from one member to the next, as the one that binds comes first. Outside metals each face has its own zero, its vacuum level, so a change of binding energy between faces includes that of their potentials, and spectra wouldn't show it as it stands. Members can differ in their site and coverage, and their own records have the known errors."], "members": [{"member": "α-cristobalite SiO₂(101) with 4.9 single silanols per nm²", "note": "1s of C in aniline (which has no bond to the surface), bonded to 2 C and N; counted from free aniline's C bonded to N and 2 C; its sort is unchecked against measurements", "r²SCAN": 0.2, "HSE06": 0.2, "PBEsol": 0.17}, {"member": "α-cristobalite SiO₂(101) with 2.4 OSiMe₃ and 2.4 OH per nm²", "note": "1s of C in aniline (which has no bond to the surface), bonded to 2 C and N; counted from free aniline's C bonded to N and 2 C; its sort is unchecked against measurements", "r²SCAN": -0.95, "HSE06": -0.96, "PBEsol": -0.99}], "agreement": {"margin": 0.1, "all methods": {"on_each_member's_sign": {"agree": 2, "disagree": 0}, "on_each_pair's_order": {"agree": 1, "disagree": 0}}, "HSE06 against r²SCAN": {"on_each_member's_sign": {"agree": 2, "disagree": 0}, "on_each_pair's_order": {"agree": 1, "disagree": 0}, "mean_difference": -0.005, "mean_absolute_difference_as_percent_of_the_mean_size": 0.9, "mean_absolute_difference_in_changes_between_members_as_percent_of_their_mean_size": 0.9}, "PBEsol against r²SCAN": {"on_each_member's_sign": {"agree": 2, "disagree": 0}, "on_each_pair's_order": {"agree": 1, "disagree": 0}, "mean_difference": -0.035, "mean_absolute_difference_as_percent_of_the_mean_size": 6.1, "mean_absolute_difference_in_changes_between_members_as_percent_of_their_mean_size": 0.9}}}, {"quantity": "shift from free aniline's C bonded to H and 2 C, in eV", "methods_and_checks": ["Plane-wave PAW DFT in VASP 6.6.1, as the difference of total energies with and without a core hole, corrected on a surface for the hole's periodic images. Each functional takes the same structure, which r²SCAN+rVV10 in our DFT code relaxed, mostly from a learned potential's proposal. Each element's binding energies are tied to one measured line, so the functionals' agreement on their size shows little, and it's their changes between members that test them. The runs have a frozen core, and on our test molecules r²SCAN's 2p shifts of Al, Si, P and S were on average 6 to 7% larger than all-electron PySCF's, by up to 0.6 eV, and some metals' were off by as large a share or more. A small shift whose initial- and final-state parts nearly cancel can be off by a larger one. A member with unlike atoms of an element gives the sort that its note names. Unless the quantity names an element, that atom can be of another element from one member to the next, as the one that binds comes first. Outside metals each face has its own zero, its vacuum level, so a change of binding energy between faces includes that of their potentials, and spectra wouldn't show it as it stands. Members can differ in their site and coverage, and their own records have the known errors."], "members": [{"member": "α-cristobalite SiO₂(101) with 4.9 single silanols per nm²", "note": "1s of C in aniline (which has no bond to the surface), bonded to H and 2 C; counted from free aniline's C bonded to H and 2 C (the one at 290.07 eV in r²SCAN, 1.39 and 1.39 Å from its heavy neighbours); its sort is unchecked against measurements. Of its like atoms that share a line, only the one with the hole gives the shift. They differ in the gas, so a step to another member can include a change of atom.", "r²SCAN": 0.15, "HSE06": 0.14, "PBEsol": 0.11}, {"member": "α-cristobalite SiO₂(101) with 2.4 OSiMe₃ and 2.4 OH per nm²", "note": "1s of C in aniline (which has no bond to the surface), bonded to H and 2 C; counted from free aniline's C bonded to H and 2 C (the one at 289.86 eV in r²SCAN, 1.39 and 1.40 Å from its heavy neighbours); its sort is unchecked against measurements. Of its like atoms that share a line, only the one with the hole gives the shift. They differ in the gas, so a step to another member can include a change of atom.", "r²SCAN": -0.76, "HSE06": -0.75, "PBEsol": -0.8}], "agreement": {"margin": 0.1, "all methods": {"on_each_member's_sign": {"agree": 2, "disagree": 0}, "on_each_pair's_order": {"agree": 1, "disagree": 0}}, "HSE06 against r²SCAN": {"on_each_member's_sign": {"agree": 2, "disagree": 0}, "on_each_pair's_order": {"agree": 1, "disagree": 0}, "mean_difference": 0.0, "mean_absolute_difference_as_percent_of_the_mean_size": 2.2, "mean_absolute_difference_in_changes_between_members_as_percent_of_their_mean_size": 2.2}, "PBEsol against r²SCAN": {"on_each_member's_sign": {"agree": 2, "disagree": 0}, "on_each_pair's_order": {"agree": 1, "disagree": 0}, "mean_difference": -0.04, "mean_absolute_difference_as_percent_of_the_mean_size": 8.8, "mean_absolute_difference_in_changes_between_members_as_percent_of_their_mean_size": 0.0}}}]}